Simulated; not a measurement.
{"formula": "Pr3IrO7", "space_group": "Cmcm", "property": "lattice thermal conductivity", "of": {"temperature_K": 300}, "method": {"name": "harmonic phonons by finite displacements in r²SCAN", "program": "Our DFT code for the forces and phonopy 4.13 for the interpolation, with our own scripts for the force constants and sums", "known_error": "In our tests of r²SCAN, 11 of 136 crystals with a measured structure had an imaginary mode, and in 7 crystals whose lowest mode was at 20i to 73i cm⁻¹, VASP's lay within 9 cm⁻¹ of it."}, "notes": ["Its magnetic state has less symmetry than its space group, as has any distortion that comes with it, which can split modes, and where it makes two kinds of one named point, the softer is listed.", "Wavevectors q are in the reciprocal axes of the conventional cell.", "Our tests of these vibrations against measurement had no crystal with a partly filled 4f shell in the core.", "The values leave out spin–orbit coupling.", "The remaining notes are on the crystal's structure and ground state.", "A real form can lie above another if it is made at high pressure or temperature. DFT can also misrank two forms, as r²SCAN puts rutile above anatase, and hcp Co above bcc.", "Pr is calculated as trivalent, with its 4f electrons held in the core, so their moment and levels are left out. Its PAW file is pslibrary's, regenerated with an added f projector that was set by agreement with VASP.", "Pr's filled 4f level can really lie above the anions' bands, and narrow the gap greatly.", "The ground state's values with spin–orbit coupling are our DFT code's without it, plus the changes that VASP finds in r²SCAN, since our DFT code can't add it with our PAW files that hold 4f electrons in the core.", "The magnetic orders were compared without spin–orbit coupling, which is strong on Ir, and can change which is lowest.", "r²SCAN can choose the wrong magnetic order, or give one to a crystal that really has none."], "caution": "Some of these results are doubtful; see the notes after them.", "values": {"conductivity_W_per_m_K": null}, "structure": {"cell": {"a": 11.129, "b": 7.445, "c": 7.567}, "sites": [["Pr", "4a", 0, 0, 0], ["Pr", "8g", 0.2204, 0.3112, 0.25], ["Ir", "4b", 0, 0.5, 0], ["O", "4c", 0, 0.4098, 0.25], ["O", "8g", 0.131, 0.0278, 0.25], ["O", "16h", 0.1254, 0.3184, 0.541]], "relaxed_in": "r²SCAN", "starting_structure": "a calculated one from the Materials Project"}, "ground_state": {"method": "r²SCAN", "program": "our DFT code", "energy_above_hull_meV_per_atom": 6, "magnetic_order_without_4f_moments": "antiferromagnetic"}, "notes_on_the_results": {"notes": ["No conductivity was calculated, since the Boltzmann equation needs every phonon to be real.", "With so small a gap the electrons are smeared by 0.15 eV, as a metal's are, which can put some of them across it.", "There are imaginary modes at 8 of the 8 wavevectors that were calculated. The lowest calculated mode is 374i cm⁻¹ at q = (1/2, 1/2, 0). It has 91% of its kinetic energy on O. O moves furthest. So the crystal, as calculated, would distort at 0 K.", "In a magnet with a gap, an imaginary mode of over half the spectrum's highest frequency may mean that the electrons' calculated state is itself unstable, or nearly so, to another order of charges or orbitals. Its size may then be far off, and it needn't show that the real crystal distorts.", "The remaining notes are on the crystal's structure and ground state.", "The crystal lies 6 meV per atom above another structure of this formula, one built by analogy with a form of Pr₃MoO₇, in space group P2_12_12_1.", "The ground state's band edges weren't searched for again with spin–orbit coupling, so its gap with that may be too wide.", "Without a U, the gap in r²SCAN of a compound with moments on an open d shell can be several times too narrow.", "By the formula's charges, its Ir has four 5d electrons, and in an octahedron spin–orbit coupling usually leaves such an ion with no moment (J = 0). So the real crystal may well have no moments on Ir, and no order of them. In our tests K₂OsBr₆ and Ba₂YIrO₆ kept their moments even with the coupling, though both are really non-magnetic (Warzanowski et al., doi:10.1103/PhysRevB.108.125120, 2023; and Hammerath et al., arXiv:1707.06027, 2017)."]}, "run_times": {"this_property": ["Our DFT code, r²SCAN single point, 176 runs (spin-polarised): from 86 s (44 atoms, 64 k-points) to 10 min (88 atoms, 32 k-points) on 16 vCPUs, summing to 13 h.", "phonopy, phonon spectrum and thermal properties from given force constants (22 atoms): 3 s on 4 vCPUs (AMD EPYC).", "phonopy, phonon density of states from given force constants (22 atoms): 3 s on 4 vCPUs (AMD EPYC).", "Together these used 205 vCPU-hours."]}}